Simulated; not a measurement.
{"formula": "CoSb2F8", "space_group": "C2/m", "property": "Bader charges", "method": {"name": "r²SCAN+U+rVV10 (U = 2.3 eV on Co), with Bader's analysis of the density", "program": "our DFT code", "known_error": "In our tests on over 100 crystals, our DFT code's and VASP's mean charges of an element differed by 0.01 e in the median, and by about 0.3 e at most, in perchlorates, where our DFT code's match a calculation with all the electrons."}, "notes": ["Sites are numbered by element in the order of the structure's list, and are given only where an element's atoms differ by 0.05 e or more.", "A Bader charge is not an oxidation state: in a salt it's usually smaller, and in an alloy it also counts how the atoms share the space.", "Our own script averages the atoms' charges, and gives any maximum of the density on a bond between two like atoms of a non-metal or metalloid to those atoms.", "The values leave out spin–orbit coupling.", "The remaining notes are on the crystal's structure and ground state.", "In our tests on five chlorides and bromides, the gap in r²SCAN with a U was up to 1.5 eV too narrow. We have tested no fluoride, whose gap may be several eV too narrow.", "r²SCAN+U+rVV10 can choose the wrong magnetic order, or give one to a crystal that really has none."], "caution": "The crystal's structure or ground state is in some doubt; see the notes after the results.", "structure": {"cell": {"a": 14.966, "b": 5.107, "c": 4.907, "beta": 102.97}, "sites": [["Co", "2a", 0, 0, 0], ["Sb", "4i", 0.1806, 0, 0.7456], ["F", "4i", 0.0762, 0, 0.3829], ["F", "4i", 0.2449, 0, 0.169], ["F", "8j", 0.0957, 0.242, 0.8735]], "relaxed_in": "r²SCAN+U+rVV10 (U = 2.3 eV on Co)", "starting_structure": "a calculated one from the Alexandria database"}, "values": {"mean_charges_e": {"Co": 1.57, "Sb": 2.23, "F": -0.75}, "charges_of_unlike_sites_e": {"F1": -0.77, "F2": -0.79, "F3": -0.73}, "mean_basin_volumes_Å3": {"Co": 9.9, "Sb": 19.7, "F": 14.6}}, "ground_state": {"method": "r²SCAN+U+rVV10", "program": "our DFT code", "energy_above_hull_meV_per_atom": 108, "magnetic_order": "ferromagnetic", "kind_of_order_is_decided_in_this_method": false}, "notes_on_the_results": {"notes": ["The basins leave out 9% of the cell, where the density is under 0.001 electrons per bohr³.", "The remaining notes are on the crystal's structure and ground state.", "The magnetic order is undecided, since the lowest states are too close to rank with confidence.", "The gap depends on the order: in r²SCAN+U+rVV10 and on the same k-points, another state, with opposed spins and no net moment, has a gap that is 0.15 eV wider."]}, "run_times": {"this_property": ["Our DFT code, r²SCAN+U+rVV10 single point with Bader charges (11 atoms, 288 k-points, spin-polarised): 32 s on 16 vCPUs (AMD EPYC)."]}}